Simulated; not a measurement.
{"formula": "Hg3(AsO4)Br", "space_group": "P2_13", "property": "elastic stiffness", "method": {"name": "r²SCAN, from the stresses under small strains with the atoms relaxed, at 0 K", "program": "dft", "known_error": "In our tests of r²SCAN on semiconductors and insulators without moments, the bulk modulus was typically 6% from the measured one (167 crystals), and the shear modulus 4%, mostly too high (57)."}, "notes": ["The values leave out spin–orbit coupling.", "The remaining notes are on the crystal's structure and ground state.", "The gap in r²SCAN is typically 20 to 30% too narrow, by our tests."], "caution": "Some of these results are doubtful; see the notes after them.", "structure": {"cell": {"a": 8.528}, "sites": [["Hg", "12b", 0.058, 0.3984, 0.3573], ["As", "4a", 0.4826, 0.4826, 0.4826], ["O", "4a", 0.3689, 0.3689, 0.3689], ["O", "12b", 0.1034, 0.125, 0.3981], ["Br", "4a", 0.7393, 0.7393, 0.7393]], "relaxed_in": "r²SCAN", "starting_structure": "a measured one from the Crystallography Open Database"}, "values": {"bulk_modulus_GPa": null, "shear_modulus_GPa": null, "young_modulus_GPa": null, "poisson_ratio": null, "elastically_stable": null, "elastic_constants_GPa": null, "density_g_per_cm3": 8.79}, "ground_state": {"method": "r²SCAN", "program": "dft", "energy_above_hull_meV_per_atom": 0, "magnetic_order": "none"}, "notes_on_the_results": {"notes": ["A strain of about 1% moves atoms by up to 0.17 Å, too far for the stresses to be taken as linear in it, so there are no reliable elastic constants. The crystal is very soft along that motion, or unstable. Atoms of the site Hg move furthest, one of them roughly along [201], under the strain ε₂ = +1%, ε₅ = −1.5%.", "A linear fit to the stresses all the same gives, in GPa, C₁₁ = 64.1, C₁₂ = 57.4, C₄₄ = 11.2 (atoms relaxed under strains of about 1%). Hill's mean of those gives a bulk modulus of 59.6 GPa and a shear modulus of 6.9 GPa. These numbers may be far off, and don't count as results."]}, "run_times": {"this_property": ["r²SCAN relaxation in a fixed cell for the elastic constants, 2 runs (36 atoms, 32 k-points): 89 s (7 steps) and 1.7 min (8 steps) on 16 vCPUs (AMD EPYC)."]}}